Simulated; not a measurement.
{"formula": "C15H20O4S", "space_group": "P-1", "property": "relaxed structure and formation energy", "method": {"name": "r²SCAN+rVV10", "program": "dft", "known_error": "On molecular and organic crystals with hydrogen in our tests, none with a Hubbard U, it put 14 formation energies 0.1 eV per atom below their measured enthalpies, and made volumes 5% too small, on average. Its competing phases and elements may have used any of our builds. Put on one zero, their energies agreed within 0.13 meV per atom in nine of ten, but about one magnetic run in fifty ended in another state."}, "notes": ["The hull is built from a list of measured and predicted phases of these elements, in the same method. Most of those were relaxed by a learned potential and then loosely by DFT, which in a few left the potential's cell as it was.", "The formation energy leaves out zero-point energy, which matters with so much hydrogen.", "The cohesive energy is relative to free atoms, and not to free molecules.", "An organic compound can lie far above the hull and still keep, since its bonds change only over high barriers.", "The groups are judged by their atoms' distances, and leave out bonds to metals.", "A label such as C1 counts that element's sites, in the structure's order.", "The formation energy is relative to graphite, H₂ molecules, O₂ molecules and orthorhombic S₈.", "Our list of phases has no other structure of this formula, so none was compared.", "In a crystal of molecules, the gap in r²SCAN+rVV10 was typically 35 to 45% narrower than by G₀W₀ in our tests."], "values": {"formation_energy_eV_per_atom": -0.237, "energy_above_hull_meV_per_atom": 180, "cohesive_energy_eV_per_atom": 4.66, "band_gap_eV": 3.58, "gap_is_direct": false, "least_direct_gap_eV": 3.65, "density_g_per_cm3": 1.44, "volume_Å3_per_atom": 8.55, "magnetic_order": "none", "covalent_groups_of_non_metals_per_formula_unit": {"C15H20O4S": 1}, "dimensions_of_bonding": 0, "is_polar": false, "nearest_neighbours_Å": {"H–O": 0.97, "C–H": 1.08, "C–C": 1.39, "C–O": 1.42, "O–S": 1.45}, "neighbours": {"C1 and C15": "3 H at 1.09 Å and 1 C at 1.51 to 1.52 Å", "C2": "1 H at 1.10 Å, 1 O at 1.42 Å and 2 C at 1.52 and 1.56 Å", "C3": "1 O at 1.42 Å and 3 C (1 at 1.51 and 2 at 1.56 Å)", "C4, C6 and C10": "2 H at 1.09 Å (108 to 110° apart) and 2 C at 1.52 to 1.56 Å (C–C–C 91 to 108°)", "C5, C7, C8, C11 and C13": "1 H at 1.08 Å and 2 C at 1.39 Å (C–C–C 119 to 121°)", "C9": "3 C (2 at 1.56 and 1 at 1.60 Å) and 1 S at 1.80 Å", "C12": "4 C at 1.52 to 1.60 Å", "C14": "2 C at 1.39 Å (122° apart) and 1 S at 1.76 Å", "H1, H2, H3, H4, H5, H6, H7, H9, H10, H11, H12, H14, H15, H16, H17, H18, H19 and H20": "1 C at 1.08 to 1.10 Å", "H8 and H13": "1 O at 0.97 Å, facing 1 O at 1.88 to 1.91 Å (O–H···O 163 to 172°)", "O1 and O2": "1 H at 0.97 Å and 1 C at 1.42 Å", "O3 and O4": "1 S at 1.45 to 1.46 Å", "S": "2 O at 1.45 and 1.46 Å (117° apart) and 2 C at 1.76 and 1.80 Å"}, "lowest_mixture_of_other_formulas": [{"formula": "CH4", "space_group": "I-43m", "share_of_atoms": 0.375, "formation_energy_eV_per_atom": -0.258, "structure_is_from": "the Materials Project"}, {"formula": "H2O", "space_group": "R-3", "share_of_atoms": 0.3, "formation_energy_eV_per_atom": -1.067, "structure_is_from": "the Materials Project"}, {"formula": "C", "share_of_atoms": 0.3}, {"formula": "S", "share_of_atoms": 0.025}], "energy_above_that_mixture_meV_per_atom": 180}, "structure": {"cell": {"a": 7.485, "b": 9.544, "c": 10.82, "alpha": 115.47, "beta": 99.47, "gamma": 91.57}, "sites": [["C", "2i", 0.0101, 0.1994, 0.3161], ["C", "2i", 0.0383, 0.7459, 0.8965], ["C", "2i", 0.1279, 0.806, 0.8055], ["C", "2i", 0.1972, 0.7081, 0.9798], ["C", "2i", 0.2093, 0.8993, 0.3837], ["C", "2i", 0.2261, 0.5276, 0.66], ["C", "2i", 0.2471, 0.7474, 0.3535], ["C", "2i", 0.2616, 0.0186, 0.5187], ["C", "2i", 0.2849, 0.701, 0.7675], ["C", "2i", 0.2901, 0.4735, 0.7736], ["C", "2i", 0.3352, 0.7131, 0.459], ["C", "2i", 0.3392, 0.645, 0.8873], ["C", "2i", 0.3482, 0.9859, 0.6255], ["C", "2i", 0.3828, 0.8327, 0.5941], ["C", "2i", 0.47, 0.317, 0.0253], ["H", "2i", 0.0328, 0.1603, 0.0369], ["H", "2i", 0.0494, 0.8572, 0.6295], ["H", "2i", 0.0651, 0.3181, 0.3901], ["H", "2i", 0.0799, 0.5046, 0.6205], ["H", "2i", 0.1231, 0.1372, 0.275], ["H", "2i", 0.1387, 0.9245, 0.3011], ["H", "2i", 0.1516, 0.6238, 0.0148], ["H", "2i", 0.1909, 0.3651, 0.2304], ["H", "2i", 0.1858, 0.4057, 0.7912], ["H", "2i", 0.206, 0.6543, 0.2489], ["H", "2i", 0.2337, 0.1372, 0.541], ["H", "2i", 0.259, 0.8147, 0.0723], ["H", "2i", 0.2826, 0.9815, 0.9701], ["H", "2i", 0.2981, 0.4846, 0.5733], ["H", "2i", 0.3672, 0.5957, 0.4365], ["H", "2i", 0.386, 0.0759, 0.7318], ["H", "2i", 0.3667, 0.3675, 0.087], ["H", "2i", 0.4103, 0.4105, 0.7565], ["H", "2i", 0.4324, 0.1914, 0.9663], ["H", "2i", 0.4673, 0.3658, 0.9504], ["O", "2i", 0.0838, 0.3925, 0.185], ["O", "2i", 0.1957, 0.966, 0.887], ["O", "2i", 0.4122, 0.342, 0.3278], ["O", "2i", 0.4368, 0.0748, 0.1511], ["S", "2i", 0.4748, 0.7837, 0.7292]], "relaxed_in": "r²SCAN+rVV10", "before_relaxation": {"source": "a measured one from the Crystallography Open Database", "space_group": "P-1", "cell": {"a": 7.64, "b": 9.842, "c": 11.059, "alpha": 116.16, "beta": 100.76, "gamma": 90.26}, "sites": [["C", "2i", 0.0092, 0.198, 0.3147], ["C", "2i", 0.0453, 0.7518, 0.896], ["C", "2i", 0.1287, 0.8065, 0.8053], ["C", "2i", 0.2039, 0.7153, 0.9781], ["C", "2i", 0.2185, 0.8916, 0.3866], ["C", "2i", 0.2245, 0.5332, 0.6619], ["C", "2i", 0.2519, 0.7439, 0.3573], ["C", "2i", 0.264, 0.0055, 0.5183], ["C", "2i", 0.2831, 0.7026, 0.7675], ["C", "2i", 0.2876, 0.4832, 0.7744], ["C", "2i", 0.3331, 0.7104, 0.4621], ["C", "2i", 0.3394, 0.6489, 0.8853], ["C", "2i", 0.3438, 0.9741, 0.6254], ["C", "2i", 0.3764, 0.825, 0.5952], ["C", "2i", 0.4711, 0.3174, 0.0296], ["H", "2i", 0.015, 0.167, 0.052], ["H", "2i", 0.049, 0.848, 0.64], ["H", "2i", 0.055, 0.299, 0.379], ["H", "2i", 0.091, 0.515, 0.628], ["H", "2i", 0.107, 0.14, 0.278], ["H", "2i", 0.158, 0.909, 0.317], ["H", "2i", 0.165, 0.641, 0.006], ["H", "2i", 0.171, 0.364, 0.215], ["H", "2i", 0.199, 0.427, 0.787], ["H", "2i", 0.214, 0.658, 0.266], ["H", "2i", 0.241, 0.113, 0.545], ["H", "2i", 0.265, 0.812, 0.062], ["H", "2i", 0.272, 0.978, 0.952], ["H", "2i", 0.286, 0.497, 0.59], ["H", "2i", 0.362, 0.611, 0.441], ["H", "2i", 0.371, 0.056, 0.715], ["H", "2i", 0.388, 0.365, 0.084], ["H", "2i", 0.395, 0.43, 0.764], ["H", "2i", 0.429, 0.21, 0.972], ["H", "2i", 0.468, 0.357, 0.972], ["O", "2i", 0.0754, 0.3822, 0.1829], ["O", "2i", 0.1949, 0.9623, 0.8859], ["O", "2i", 0.4209, 0.3417, 0.3236], ["O", "2i", 0.4474, 0.0829, 0.1525], ["S", "2i", 0.4678, 0.7801, 0.7304]]}}, "measured": ["Measured at 293 K: a = 7.640 Å, b = 9.842 Å, c = 11.059 Å, α = 116.16°, β = 100.76° and γ = 90.26° (Zukerman-Schpector and Monteiro, Acta Crystallographica C, 1996; COD 2005150). The relaxed volume is 6.2% smaller. In the measured cell, the relaxed fractional coordinates put every atom but H within 0.13 Å of its measured place, and every H within 0.30 Å. A measured place of H is often rough, above all where it was found with X-rays, which hardly see H and put it too near the atom that it is bonded to."], "notes_on_the_results": {"notes": ["DFT reaches this structure both by itself and after a learned potential has taken the relaxation's first steps. No distortion of lower symmetry was looked for, except any that an order of spins or orbitals brings, so the crystal may be unstable against one.", "Its volume ends 6% smaller than in the measured structure from which it began. The calculation leaves out thermal and zero-point expansion.", "The strongest bonds, judged by their lengths, form separate C₁₅H₂₀O₄S groups, and the shortest contact between those is H–O at 1.88 Å. Between atoms other than H it is O–O at 2.85 Å.", "No moments survive from a start with parallel spins.", "The band gap is indirect, from the zone-boundary point k = (0, 0, 0.5) to the zone-boundary point k = (0.5, −0.5, 0). The least direct gap lies at a point near k = (0.33, −0.42, 0.17). Here k is in the reciprocal axes of the conventional cell."]}, "run_times": {"relaxation_and_ground_state": ["The learned potential PET-MAD, first guess at the structure, which DFT may not use (80 atoms): 74 s on 4 vCPUs (AMD EPYC).", "r²SCAN+rVV10 single point, 2 runs (80 atoms, 18 k-points, spin-polarised): 22 to 27 s each on 16 vCPUs (Intel Xeon).", "r²SCAN+rVV10 relaxation, 5 runs (80 atoms): from 11 s (18 k-points, 2 steps) to 64 s (18 k-points, 13 steps) on 16 vCPUs, summing to 2.8 min.", "r²SCAN+rVV10 single point with band energies, 2 runs (80 atoms, 18 k-points): 29 s (bands at 78 k-points) and 52 s (bands at 44 k-points) on 16 vCPUs.", "Together these used 84 vCPU-minutes."]}}